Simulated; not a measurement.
{"material": "amorphous Ge₄₂S₅₈", "family": "infrared chalcogenide glasses", "design": {"base": "S", "second": "Ge", "second_percent": 42, "third": null, "third_percent": 0, "fourth": null, "fourth_percent": 0}, "nominal_atomic_percent": {"Ge": 42.0, "S": 58.0}, "method": "One cell of this glass, which learned potentials quenched from the melt and DFT then relaxed. One cell's values scatter about the glass's. The melts were cooled under a load, which was chosen to bring six trial glasses near their measured densities. So fast a quench leaves more disorder than a real glass has, and the composition may really crystallise or unmix. VASP then calculated the cells in r²SCAN+rVV10 at one k-point, without spin. A cell counts as relaxed if no force is over 0.15 eV/Å. A learned potential proposes how the ions follow a strain or a field, and directions in which it slides are pinned. That can leave one cell's modulus a fifth too high. The moduli are Voigt's averages, an upper bound. Neighbours are counted within 0.4 Å of the sum of their covalent radii but not across four-membered rings, and their means are over the atoms. The mean bond length averages each kind of bond's median. The formation energy is from the elements' crystals and molecules, whose runs had their own cutoff and k-meshes, with no correction. The electrons' responses are plain r²SCAN's. The spectrum is of independent electrons on a finer mesh, with the empty bands raised by HSE06's shift. Tauc's line is fitted where α is 100,000 to 400,000 per cm. The index is at 1550 nm, from that spectrum alone. The index leaves out the defects' absorption, below the Tauc gap or under 0.25 eV in r²SCAN. A nearly gapless cell's index can be a fifth from the others'.", "check_against_measurements": {"summary": "Against measurements on chalcogenide films and glasses, this method's mean error, and its root-mean-square error in a change, were: density 3% low and 4% (32 cases, and 1 with no value); Young's modulus 14% low and 20% (32 cases); index 7% high and 11% (18 cases); dielectric constant κ 4% high and 24% (8 cases, and 2 with no value); Tauc gap 22% low and 29% (27 cases). Over amorphous materials of all sorts, they were 1% high and 2% for 50 bond lengths, and 1% high and 13% for 53 coordination numbers. Between like materials the Tauc gap did no better than predicting no change. There were too few cases to judge dielectric constant κ. No formation energy or thermal conductivity was compared.", "properties": {"density": {"bar": "met", "least_change_taken_as_resolved": "10%"}, "Young's modulus": {"bar": "missed, with an error in a change of 20%, against a bar of 13% and 44% for predicting no change", "least_change_taken_as_resolved": "22%"}, "refractive index": {"bar": "missed, with an error in a change of 11%, against a bar of 3.5% and 22% for predicting no change", "least_change_taken_as_resolved": "13%"}, "mean bond length": {"bar": "missed, with an error in a change of 2.7% among films, against a bar of 2% and 22% for predicting no change", "least_change_taken_as_resolved": "4%"}, "mean coordination number": {"bar": "missed, with an error in a change of 13% (15% among films), against a bar of 10% and 69% for predicting no change", "least_change_taken_as_resolved": "17%"}}, "failed": {"Tauc gap, between like materials": "an error in a change of 29%, against a bar of 9% and 24% for predicting no change"}}, "atoms_in_the_cell": {"Ge": 42, "S": 58}, "density_g_per_cm3": 3.197, "youngs_modulus_gpa": 20.753, "mean_coordination": 2.8, "mean_bond_length_angstrom": 2.285, "formation_energy_ev_per_atom": -0.233, "static_dielectric_constant": 10.452, "refractive_index": 2.477, "tauc_gap_ev": 1.763, "bulk_modulus_gpa": 15.288, "shear_modulus_gpa": 8.147, "electronic_dielectric_constant": 5.919, "hse06_gap_between_levels_at_gamma_ev": 1.861, "failures": [], "structure_from_the_learned_potential": {"cubic_cell_side_angstrom": 13.539, "positions_angstrom": {"Ge": [[5.266, 4.952, 11.224], [10.414, 4.079, 8.216], [11.744, 3.07, 0.355], [8.886, 3.858, 2.181], [11.75, 10.342, 0.94], [2.153, 2.654, 2.298], [12.159, 0.155, 5.545], [7.21, 6.346, 9.625], [6.917, 12.156, 7.317], [4.358, 13.523, 9.433], [4.214, 13.218, 2.481], [3.545, 6.457, 5.945], [0.569, 8.243, 6.185], [1.791, 5.487, 7.353], [5.025, 10.981, 11.407], [3.803, 4.548, 0.143], [10.446, 7.538, 9.614], [1.103, 13.034, 10.447], [12.441, 8.034, 0.069], [9.055, 10.11, 10.162], [6.663, 10.493, 1.242], [2.688, 2.771, 5.576], [12.955, 9.715, 3.082], [7.322, 10.273, 4.571], [7.232, 8.062, 12.259], [12.946, 1.954, 11.905], [2.924, 11.511, 1.2], [3.837, 9.806, 5.817], [1.927, 0.533, 4.779], [2.02, 8.088, 1.742], [5.335, 4.948, 2.097], [9.961, 0.627, 8.36], [5.04, 5.029, 4.555], [11.279, 2.274, 3.79], [12.007, 4.835, 11.082], [3.015, 8.329, 9.143], [11.351, 0.607, 10.525], [8.072, 12.646, 3.9], [9.711, 11.517, 12.33], [1.221, 11.097, 13.055], [7.763, 6.877, 3.261], [7.289, 1.731, 9.791]], "S": [[1.247, 9.354, 7.932], [7.305, 10.988, 12.501], [1.006, 0.802, 2.731], [5.311, 9.424, 4.035], [10.594, 12.709, 6.786], [12.336, 2.36, 5.775], [11.718, 5.205, 13.238], [12.523, 9.527, 5.265], [1.672, 3.956, 0.55], [5.366, 1.687, 8.518], [10.744, 9.441, 8.645], [8.135, 12.973, 9.136], [4.184, 1.836, 1.878], [13.257, 7.55, 2.347], [4.441, 10.128, 0.296], [5.556, 5.006, 9.0], [0.571, 12.7, 5.888], [12.486, 3.557, 2.424], [1.996, 11.079, 10.969], [7.447, 5.476, 11.71], [9.589, 8.152, 11.631], [9.02, 6.245, 8.285], [12.861, 12.085, 0.073], [6.917, 0.072, 5.695], [3.783, 12.853, 4.626], [5.0, 11.621, 8.388], [8.718, 2.451, 7.737], [4.827, 13.302, 11.58], [7.139, 5.685, 5.057], [6.816, 3.366, 1.612], [3.921, 6.365, 12.32], [8.82, 8.705, 3.863], [6.371, 12.817, 2.008], [2.163, 6.174, 9.388], [11.38, 0.065, 3.458], [1.285, 0.791, 12.265], [1.963, 4.147, 3.962], [9.779, 11.338, 1.122], [7.653, 10.143, 6.842], [4.615, 7.919, 7.252], [1.827, 10.3, 2.825], [12.43, 6.661, 9.916], [12.596, 12.394, 9.872], [2.246, 0.284, 8.75], [1.768, 3.276, 7.524], [2.364, 7.963, 4.733], [6.079, 7.021, 1.764], [4.921, 3.014, 5.53], [9.252, 3.017, 4.213], [0.289, 3.641, 10.754], [13.383, 6.162, 6.422], [9.668, 2.385, 0.669], [1.127, 8.835, 13.121], [4.679, 3.079, 12.179], [9.722, 0.237, 11.998], [6.557, 8.413, 10.01], [10.218, 3.672, 10.483], [9.492, 5.981, 2.117]]}}, "structure_relaxed_by_dft": {"cubic_cell_side_angstrom": 13.663, "positions_angstrom": {"Ge": [[5.374, 5.025, 11.443], [10.326, 4.153, 8.469], [11.77, 3.19, 0.333], [8.896, 3.97, 2.227], [12.042, 10.166, 0.776], [2.1, 2.748, 2.279], [12.046, 13.368, 5.034], [7.304, 6.466, 9.906], [7.021, 12.243, 7.691], [4.359, 0.027, 9.687], [4.239, 13.425, 2.389], [3.632, 6.478, 6.014], [0.692, 8.303, 6.132], [1.838, 5.518, 7.417], [5.089, 11.083, 11.591], [3.816, 4.664, 0.206], [10.571, 7.752, 9.753], [0.975, 13.253, 10.464], [12.991, 7.927, 13.569], [9.148, 10.308, 10.209], [6.621, 10.775, 1.501], [2.575, 2.719, 5.594], [13.266, 9.637, 2.948], [7.59, 10.38, 4.939], [7.394, 8.35, 12.548], [12.859, 2.004, 11.964], [2.921, 11.732, 1.106], [3.976, 9.901, 5.899], [1.81, 0.481, 4.675], [2.371, 8.247, 1.614], [5.319, 5.036, 2.202], [9.913, 0.768, 8.099], [5.04, 4.95, 4.656], [11.369, 2.223, 3.665], [12.109, 5.014, 11.217], [3.053, 8.394, 9.151], [11.182, 0.786, 10.536], [8.64, 12.679, 4.417], [9.759, 11.593, 12.365], [1.312, 11.147, 13.022], [7.781, 6.909, 3.488], [7.409, 1.737, 10.13]], "S": [[1.334, 9.455, 7.872], [7.35, 11.009, 12.651], [0.947, 0.886, 2.623], [5.547, 9.809, 4.132], [10.509, 12.078, 5.918], [12.28, 1.869, 5.68], [11.899, 5.374, 13.408], [12.738, 9.46, 5.128], [1.659, 4.168, 0.607], [5.452, 1.724, 8.858], [10.941, 9.647, 8.774], [8.32, 13.107, 9.378], [4.108, 1.923, 1.791], [0.037, 7.501, 2.189], [4.489, 10.259, 0.437], [5.659, 5.118, 9.221], [0.45, 12.54, 5.444], [12.539, 3.651, 2.409], [1.917, 11.267, 10.899], [7.529, 5.521, 11.944], [9.756, 8.332, 11.77], [9.07, 6.464, 8.498], [12.988, 11.978, 13.515], [7.166, 13.627, 6.003], [3.781, 13.054, 4.536], [5.027, 11.775, 8.664], [8.469, 2.748, 8.158], [4.755, 13.393, 11.858], [7.172, 5.544, 5.179], [6.797, 3.41, 1.812], [4.005, 6.462, 12.52], [8.921, 8.652, 4.215], [6.339, 13.088, 1.866], [2.197, 6.232, 9.453], [11.399, 0.116, 2.906], [1.107, 0.832, 12.324], [1.886, 4.153, 4.018], [9.934, 10.796, 0.898], [7.536, 10.133, 7.225], [4.726, 7.948, 7.313], [1.927, 10.362, 2.744], [12.546, 6.804, 9.974], [12.612, 12.813, 9.719], [2.289, 0.35, 8.85], [1.689, 3.295, 7.546], [2.539, 8.038, 4.742], [6.081, 7.135, 2.019], [4.834, 2.91, 5.586], [9.388, 3.042, 4.204], [0.185, 3.704, 10.858], [13.599, 6.245, 6.447], [9.623, 2.649, 0.579], [1.488, 8.886, 13.067], [4.69, 3.17, 12.403], [10.06, 0.127, 12.477], [6.533, 8.483, 10.333], [10.217, 3.984, 10.778], [9.469, 6.103, 2.214]]}}, "run_times": ["melt and quench on a learned NEP in LAMMPS, and an anneal on PET-MAD-S 1.6, 6 runs (100 atoms): 1,227 to 1,414 s each on 4 vCPUs (AMD EPYC).", "r²SCAN+rVV10 relaxation in VASP, 6 runs (100 atoms): 282 to 1,413 s each on 16 vCPUs (AMD EPYC).", "r²SCAN response to a field in VASP, 4 runs (100 atoms): 868 to 2,356 s each on 16 vCPUs (AMD EPYC, Intel Xeon).", "r²SCAN+rVV10 force constants in VASP, 4 runs (100 atoms): 428 to 745 s each on 16 vCPUs (AMD EPYC).", "r²SCAN+rVV10 elastic constants in VASP, 6 runs (100 atoms): 608 to 1,185 s each on 16 vCPUs (AMD EPYC).", "HSE06 levels in VASP, 4 runs (100 atoms): 107 to 184 s each on 16 vCPUs (AMD EPYC).", "r²SCAN optical spectrum in VASP, 4 runs (100 atoms): 365 to 634 s each on 16 vCPUs (AMD EPYC, Intel Xeon)."]}